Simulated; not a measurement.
{"formula": "K4Si23", "space_group": "Pm-3n", "property": "sound speeds, the Debye temperature, and rough estimates of the thermal conductivity", "method": {"name": "Christoffel's equation for sound, starting from the crystal as relaxed in RPBE", "program": "dft", "run_in": "RPBE", "by_quantity": ["Debye temperature, longitudinal speed of sound, transverse speed of sound: RPBE, from the elastic constants"], "in_general": "The elastic constants, from strained cells in the ground state's own method, give the speeds and the Debye temperature. Cahill's model gives the conductivity of a glass, and Slack's formula a rough one for the crystal, with no scattering calculated and the anharmonicity guessed from Poisson's ratio. In our test on 51 measured crystals, with r²SCAN's elastic constants, Slack's was typically off by a factor of 2.6, either way. The ground state's own program gives the stresses. Our own scripts fit the elastic constants to them, and apply the published formulas."}, "values": {"longitudinal_sound_speed_of_a_polycrystal_in_km/s": 7.53, "shear_sound_speed_of_a_polycrystal_in_km/s": 4.63, "Debye_mean_of_the_sound_speeds_in_km/s": 5.11, "highest_sound_speed_in_any_direction_in_km/s": 7.67, "lowest_sound_speed_in_any_direction_in_km/s": 4.38, "acoustic_impedance_of_a_polycrystal_in_MRayl": 17.7, "Debye_temperature_from_the_elastic_constants_in_K": 551, "least_lattice_thermal_conductivity_at_300_K_by_Cahill's_model_in_W/(m_K)": 1.02, "lattice_thermal_conductivity_at_300_K_by_Slack's_formula_in_W/(m_K)": null}, "structure": {"cell": {"a": 10.422}, "sites": [["K", "2a", 0, 0, 0], ["K", "6c", 0.25, 0, 0.5], ["Si", "6d", 0.25, 0.5, 0], ["Si", "16i", 0.1848, 0.1848, 0.1848], ["Si", "24k", 0, 0.1188, 0.3063]], "relaxed_in": "RPBE", "starting_structure": "a calculated one from the Materials Project"}, "notes_on_the_results": {"notes": ["Sound, from the elastic constants by the DFT code's RPBE: in a polycrystal 7.53 km/s lengthwise and 4.63 in shear, from a bulk modulus of 66.1 GPa, a shear modulus of 50.5 GPa and a density of 2.35 g/cm³. Its acoustic impedance is 17.7 MRayl.", "The three waves' speeds in km/s are 7.33, 4.81 and 4.81 along a. Over all directions they range from 4.38 to 7.67.", "Debye temperature: 551 K, from a mean speed of 5.11 km/s, which is over the single crystal's directions and weights the slowest waves most.", "Cahill's model gives 1.02 W/(m K) at 300 K for the conductivity that its lattice would have as a glass, which is roughly the least that it could have.", "In RPBE it is a metal, whose electrons carry and scatter heat, so Slack's estimate is left out."]}, "run_times": {"this_calculation": ["RPBE relaxation in a fixed cell for the elastic constants, 2 runs (54 atoms, 7×7×7 k-mesh, 5 steps): 3.8 to 4.8 min each on 16 vCPUs (Intel Xeon)."]}}